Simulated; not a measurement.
{"formula": "CsBe4(BO3)3", "space_group": "Pnma", "property": "Bader charges", "method": {"name": "r²SCAN, with Bader's analysis of the density", "program": "our DFT code", "known_error": "In our tests on over 100 crystals, our DFT code's and VASP's mean charges of an element differed by 0.01 e in the median, and by about 0.3 e at most, in perchlorates, where our DFT code's match a calculation with all the electrons."}, "notes": ["A Bader charge is not an oxidation state: in a salt it's usually smaller, and in an alloy it also counts how the atoms share the space.", "Our own script averages the atoms' charges, and gives any maximum of the density on a bond between two like atoms of a non-metal or metalloid to those atoms.", "The remaining notes are on the crystal's structure and ground state.", "The gap in r²SCAN is typically 20 to 30% too narrow, by our tests."], "values": {"mean_charges_e": {"Cs": 0.89, "Be": 1.76, "B": 2.42, "O": -1.69}, "mean_basin_volumes_Å3": {"Cs": 33.6, "Be": 1.4, "B": 1.6, "O": 15.2}}, "structure": {"cell": {"a": 8.386, "b": 13.371, "c": 6.46}, "sites": [["Cs", "4c", 0.0842, 0.25, 0.1584], ["Be", "8d", 0.0628, 0.5586, 0.4122], ["Be", "8d", 0.2257, 0.1423, 0.6434], ["B", "4c", 0.4533, 0.25, 0.8143], ["B", "8d", 0.173, 0.5312, 0.809], ["O", "4c", 0.3042, 0.25, 0.7268], ["O", "8d", 0.0289, 0.1619, 0.6418], ["O", "8d", 0.0526, 0.5336, 0.6606], ["O", "8d", 0.203, 0.6114, 0.927], ["O", "8d", 0.2402, 0.5578, 0.322]], "relaxed_in": "r²SCAN", "starting_structure": "a calculated one from the Materials Project"}, "ground_state": {"method": "r²SCAN", "program": "our DFT code", "energy_above_hull_meV_per_atom": 0, "magnetic_order": "none"}, "run_times": {"this_property": ["Our DFT code, r²SCAN single point with Bader charges (68 atoms, 48 k-points): 44 s on 16 vCPUs (AMD EPYC)."]}}